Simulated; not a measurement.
{"molecule": "CuS", "what": "How copper monosulfide ionises, takes up an electron and breaks into ions, in the gas", "formula": "CuS", "about": "Each species is calculated as one molecule in vacuum, in its lowest form found. Molecules are chosen to fill series, and some have never been made.", "series": ["The ions of MS, in the gas", "Ions by the loss of S from MS, in the gas"], "method": {"program": "PySCF 2.15.1, with density fitting. Our own code converges most of its orbitals, by direct minimisation, moves the atoms, and does some of its sums in a faster order.", "structures": "Relaxed in ωB97X-D3(BJ) and def2-TZVP (def2-SVP on C and H past 12 atoms), with core potentials beyond Kr, and with diffuse s and p functions for an anion. Differences of its forces gave the harmonic vibrations. Hirshfeld's charges and spins rest on spherical, spin-restricted Hartree–Fock atoms in their ground configurations, with fractional fillings.", "search": "A neutral's shapes, conformers and spins were searched with the learned potential OrbMol-v2, and then with DFT. Each ion was relaxed in its likely spins, first in def2-SVP, from the neutral's structure, from forms that the potential proposed and, with up to 8 atoms, from stretched and bent ones. It's the lowest form that any start reached, even if its bonds changed. Other isomers weren't searched for, and may lie lower.", "energies": "Differences of single points on those structures, with all electrons and scalar relativity (X2C), in x2c-TZVPPall with diffuse s, p and d functions (on H, x2c-TZVPall with a diffuse s). Each electronic state is the lowest found in ωB97X-D3(BJ), and the other methods start from it. Open shells are unrestricted, and so is a singlet where that was found to lower it. The main method is ωB97M-V, whose VV10 term is added after convergence, and B2GP-PLYP is a double hybrid. Each species has the spin that is lowest in ωB97M-V, unless all three other functionals put another lower. PBE0, and r²SCAN more so, tend to spread a hole or an extra electron too widely, which makes such ions too stable. An anion counts only if it holds its electron, in ωB97M-V and at its own structure, since the energy of one that doesn't depends on the basis.", "CCSD(T)": "On BHandHLYP's determinant of the same state, in x2c-QZVPPall with diffuse s to f functions (on H, x2c-TZVPPall with diffuse s and p). The empty orbitals are cut to the natural ones with fillings over about 10⁻⁴, and MP2 adds the rest. The valence is correlated, with the outer core of groups 1 to 12 and the filled d shell of groups 13 and 14. It isn't extrapolated to a complete basis.", "shared_terms": "Every method's value includes the same spin–orbit shift, from two-component X2C with Boettger's screening, in a split-valence basis, with 30% exact and 70% non-collinear Slater exchange, whose spin part is scaled where a transition metal's spin would otherwise change. In tests that scaling itself lowered a state by up to 0.14 eV (2% of an ionisation energy), and which states had it isn't recorded. The shift can also miss much of a degenerate level's lowering, which matters most in small radicals of heavy metals. Adiabatic values and thresholds are for 0 K, with the same unscaled zero-point energies. Vertical ones have none. An affinity is positive where the anion lies below the neutral."}, "checks_against_measurements": ["On 24 measured vertical ionisation energies of transition metals' compounds (d⁰ and d¹⁰ halides and oxides, metallocenes and two carbonyls), ωB97M-V is off by a mean of 0.22 eV (2.3%), which passes the limit of 5% that was set beforehand, as do its trends. It had no case like this one, so this counts as unchecked.", "On 23 measured adiabatic ionisation energies of transition metals' compounds (small oxides, carbonyls, Cp compounds and three monofluorides), ωB97M-V is off by a mean of 0.22 eV (2.9%), which passes the limit of 5% that was set beforehand, as do its trends. It had no case like this one, so this counts as unchecked.", "On 36 measured adiabatic electron affinities of transition metals' compounds (mostly oxides and carbonyls, with only two halides), ωB97M-V is off by a mean of 0.20 eV (9.8%), which passes the limit of 12% that was set beforehand, as do its trends. It had no case like this one, so this counts as unchecked.", "On 14 measured vertical detachment energies (two thirds of them of metal halides' closed-shell anions), ωB97M-V is off by a mean of 0.13 eV (2.7%), but that is too few to judge. It gave no value for 1 more. Its mean signed error is -2.0%, and its largest is 0.22 eV. Its differences between related molecules are 17% off, and 5 of the 5 that are clearly not zero have the right sign. The other methods' mean errors are PBE0-D3(BJ) 11.1% on 14, r²SCAN-D4 15.0% on 14, B2GP-PLYP-D3(BJ) 5.4% on 14, CCSD(T) 1.2% on 14.", "On 16 measured thresholds of dissociative ionisation (of halomethanes, three hydrides and three carbonyls), ωB97M-V is off by a mean of 0.25 eV (2.1%), which passes the limit of 3% that was set beforehand, as do its trends. It had no case like this one, so this counts as unchecked.", "Vertical affinities and the other thresholds have no check of their own."], "check_of_the_search": "120 of these molecules, of up to 25 atoms, were drawn at random and calculated again from other starts, with twice the search. Of 63 main-group ones, 59 kept their ionisation energies and adiabatic affinity within 0.05 eV (about 0.5% of an ionisation energy), and in 1 a value changed by over 0.2 eV or only one search found the ion. Of 57 with a transition metal, 54 kept their ionisation energies and adiabatic affinity within 0.05 eV (about 0.5% of an ionisation energy), and in none a value changed by over 0.2 eV or only one search found the ion.", "check_in_a_second_code": "Psi4 1.11 repeated ωB97M-V's single points for 56 small molecules drawn at random, from its own first guess and with no search for the electronic state. Of 99 adiabatic ionisation energies and affinities, 88 agree within 0.02 eV (about 0.2% of an ionisation energy, or 1% of an affinity), and 9 differ by over 0.1 eV. In 8 of those Psi4's total energies are the higher, as they would be if it stopped in a higher state. The median difference is 0.3 meV. ", "ionisation": {"vertical_ionisation_energy": {"eV": {"ωB97M-V": 8.58, "PBE0-D3(BJ)": 8.57, "r²SCAN-D4": 8.58, "B2GP-PLYP-D3(BJ)": 8.54, "CCSD(T)": 8.56}, "agreement": "They agree on its sign, and span 0.04 eV (0% of ωB97M-V's).", "of_which_eV": {"spin–orbit": 0.03}}, "adiabatic_ionisation_energy": {"eV": {"ωB97M-V": 8.59, "PBE0-D3(BJ)": 8.58, "r²SCAN-D4": 8.62, "B2GP-PLYP-D3(BJ)": 8.55, "CCSD(T)": 8.57}, "agreement": "They agree on its sign, and span 0.07 eV (1% of ωB97M-V's).", "of_which_eV": {"zero-point": 0.0, "spin–orbit": 0.03}}, "the_ion's_relaxation_from_the_neutral's_structure_in_ωB97M-V_eV": 0.01, "the_orbital_that_is_emptied_in_ωB97M-V": {"percent_on": {"S 3p": 91, "Cu 3d": 7}, "rms_radius_Å": 1.4, "without_that_electron_it_is_a": "triplet"}}, "attachment": {"vertical_electron_affinity": {"eV": {"ωB97M-V": 1.89, "PBE0-D3(BJ)": 1.9, "r²SCAN-D4": 2.01, "B2GP-PLYP-D3(BJ)": 2.02, "CCSD(T)": 2.04}, "agreement": "They agree on its sign, and span 0.15 eV (8% of ωB97M-V's).", "of_which_eV": {"spin–orbit": -0.03}}, "adiabatic_electron_affinity": {"eV": {"ωB97M-V": 1.91, "PBE0-D3(BJ)": 1.91, "r²SCAN-D4": 2.04, "B2GP-PLYP-D3(BJ)": 2.04, "CCSD(T)": 2.06}, "agreement": "They agree on its sign, and span 0.15 eV (8% of ωB97M-V's).", "of_which_eV": {"zero-point": 0.0, "spin–orbit": -0.03}}, "anion's_vertical_detachment_energy": {"eV": {"ωB97M-V": 1.9, "PBE0-D3(BJ)": 1.9, "r²SCAN-D4": 2.01, "B2GP-PLYP-D3(BJ)": 2.03, "CCSD(T)": 2.05}, "agreement": "They agree on its sign, and span 0.15 eV (8% of ωB97M-V's).", "of_which_eV": {"spin–orbit": -0.03}}, "the_ion's_relaxation_from_the_neutral's_structure_in_ωB97M-V_eV": -0.02, "the_extra_electron's_orbital_in_the_relaxed_anion_in_ωB97M-V": {"percent_on": {"S 3p": 90, "Cu 3d": 6, "beyond the free atoms' filled and partly filled shells": 4}, "rms_radius_Å": 1.6, "without_that_electron_it_is_a": "doublet"}}, "breaking": {"a_threshold_is": "The least energy that an electron has to bring, for two parts at rest in their lowest forms. An ion can appear later than that, since no barrier or rate of breaking is calculated, and attachment happens only at the molecule's resonances, which aren't calculated either. A negative threshold means that the step gives out energy. To break a bond into neutrals or an ion pair, an electron usually has to excite the molecule first, which can take several eV more than the energy given. Only the breaks that are listed were calculated, and another, such as one within a ligand or the loss of H2 or HX, may need less.", "breaks": [{"parts": [{"species": "Cu", "name": "copper atom", "spins": {"Cu": "doublet", "Cu⁺": "singlet", "Cu⁻": "singlet"}, "in_ωB97M-V_eV": {"adiabatic ionisation energy": 7.7, "adiabatic electron affinity": 1.09}}, {"species": "S", "name": "sulfur atom", "spins": {"S": "triplet", "S⁺": "quartet", "S⁻": "doublet"}, "in_ωB97M-V_eV": {"adiabatic ionisation energy": 10.38, "adiabatic electron affinity": 2.13}}], "thresholds": [{"bond dissociation energy at 0 K": "CuS → Cu + S", "eV": {"ωB97M-V": 2.96, "PBE0-D3(BJ)": 2.88, "r²SCAN-D4": 3.18, "B2GP-PLYP-D3(BJ)": 2.81, "CCSD(T)": 2.87}, "agreement": "They agree on its sign, and span 0.37 eV (13% of ωB97M-V's).", "of_which_eV": {"zero-point": -0.02, "spin–orbit": 0.02}}, {"dissociative ionisation": "e⁻ + CuS → Cu⁺ + S + 2 e⁻", "eV": {"ωB97M-V": 10.66, "PBE0-D3(BJ)": 10.87, "r²SCAN-D4": 11.45, "B2GP-PLYP-D3(BJ)": 10.64, "CCSD(T)": 10.62}, "agreement": "They agree on its sign, and span 0.83 eV (8% of ωB97M-V's).", "of_which_eV": {"zero-point": -0.02, "spin–orbit": 0.02}, "dissociation_energy_of_CuS⁺_into_these_in_ωB97M-V_eV": 2.07}, {"dissociative ionisation": "e⁻ + CuS → Cu + S⁺ + 2 e⁻", "eV": {"ωB97M-V": 13.34, "PBE0-D3(BJ)": 13.28, "r²SCAN-D4": 13.55, "B2GP-PLYP-D3(BJ)": 13.08, "CCSD(T)": 13.12}, "agreement": "They agree on its sign, and span 0.47 eV (4% of ωB97M-V's).", "of_which_eV": {"zero-point": -0.02, "spin–orbit": 0.03}, "dissociation_energy_of_CuS⁺_into_these_in_ωB97M-V_eV": 4.76}, {"dissociative attachment": "e⁻ + CuS → Cu⁻ + S", "eV": {"ωB97M-V": 1.87, "PBE0-D3(BJ)": 1.79, "r²SCAN-D4": 1.94, "B2GP-PLYP-D3(BJ)": 1.75, "CCSD(T)": 1.64}, "agreement": "They agree on its sign, and span 0.30 eV (16% of ωB97M-V's).", "of_which_eV": {"zero-point": -0.02, "spin–orbit": 0.02}, "dissociation_energy_of_CuS⁻_into_these_in_ωB97M-V_eV": 3.78}, {"dissociative attachment": "e⁻ + CuS → Cu + S⁻", "eV": {"ωB97M-V": 0.83, "PBE0-D3(BJ)": 0.81, "r²SCAN-D4": 1.05, "B2GP-PLYP-D3(BJ)": 0.81, "CCSD(T)": 0.85}, "agreement": "They agree on its sign, and span 0.24 eV (29% of ωB97M-V's).", "of_which_eV": {"zero-point": -0.02, "spin–orbit": 0.0}, "dissociation_energy_of_CuS⁻_into_these_in_ωB97M-V_eV": 2.74}, {"ion pair": "e⁻ + CuS → Cu⁺ + S⁻ + e⁻", "eV": {"ωB97M-V": 8.53, "PBE0-D3(BJ)": 8.8, "r²SCAN-D4": 9.32, "B2GP-PLYP-D3(BJ)": 8.64, "CCSD(T)": 8.59}, "agreement": "They agree on its sign, and span 0.79 eV (9% of ωB97M-V's).", "of_which_eV": {"zero-point": -0.02, "spin–orbit": 0.0}}]}], "notes": ["In ωB97M-V the lowest dissociative ionisation here is e⁻ + CuS → Cu⁺ + S + 2 e⁻, at 10.66 eV. It's the lowest in the other methods too.", "In ωB97M-V the lowest dissociative attachment here is e⁻ + CuS → Cu + S⁻, at 0.83 eV. It's the lowest in the other methods too."]}, "structures": [{"species": "CuS", "spin": "doublet", "⟨S²⟩_in_ωB97M-V": 0.76, "spins_relaxed": ["doublet", "quartet"], "starts_relaxed": {"by the learned potential": 14, "by DFT": 6}, "in_ωB97X-D3(BJ)": {"parts": [{"part": "Cu", "count": 1, "Hirshfeld_charge_e": 0.36, "Hirshfeld_spin": 0.09}, {"part": "S", "count": 1, "distances_Å": {"Cu–S": 2.092}, "Hirshfeld_charge_e": -0.36, "Hirshfeld_spin": 0.91}], "zero_point_energy_eV": 0.024, "harmonic_wavenumbers_cm⁻¹": "395", "atoms_Å": "Cu 0.000 0.000 0.000; S 0.031 0.753 1.952"}}, {"species": "CuS⁺", "spin": "triplet", "⟨S²⟩_in_ωB97M-V": 2.01, "spins_relaxed": ["singlet", "triplet"], "electronic_energies_of_other_low_spins_over_this_one_eV": {"singlet": {"ωB97M-V": 0.42, "PBE0-D3(BJ)": 0.36, "r²SCAN-D4": 0.3, "B2GP-PLYP-D3(BJ)": 0.42, "note": "This is a mixture of spins (⟨S²⟩ is 1.01 in ωB97M-V), so the pure singlet's gap may differ much. It's probably about twice as large."}}, "starts_relaxed": {"by DFT": 8}, "in_ωB97X-D3(BJ)": {"parts": [{"part": "Cu", "count": 1, "Hirshfeld_charge_e": 0.7, "Hirshfeld_spin": 0.2}, {"part": "S", "count": 1, "distances_Å": {"Cu–S": 2.144}, "Hirshfeld_charge_e": 0.29, "Hirshfeld_spin": 1.8}], "zero_point_energy_eV": 0.021, "harmonic_wavenumbers_cm⁻¹": "332", "atoms_Å": "Cu 0.000 0.000 0.000; S 0.033 0.806 1.986"}}, {"species": "CuS⁻", "spin": "singlet", "spins_relaxed": ["singlet", "triplet"], "starts_relaxed": {"by DFT": 8}, "in_ωB97X-D3(BJ)": {"parts": [{"part": "Cu", "count": 1, "Hirshfeld_charge_e": -0.1}, {"part": "S", "count": 1, "distances_Å": {"Cu–S": 2.051}, "Hirshfeld_charge_e": -0.9}], "zero_point_energy_eV": 0.027, "harmonic_wavenumbers_cm⁻¹": "438", "atoms_Å": "Cu 0.000 0.000 0.000; S 0.104 0.727 1.915"}}], "run_times": ["search over shapes, conformers and spins, with the learned potential OrbMol-v2 (2 atoms): 11 s on 4 vCPUs (AMD EPYC).", "ωB97X-D3(BJ) relaxations of a neutral species, with its vibrations, and its single points in four functionals and with spin–orbit coupling, and its ions at that structure, its Hartree–Fock orbitals and its dipole in small fields, in PySCF, 3 runs (1 to 2 atoms): 23 to 270 s each on 4 vCPUs (AMD EPYC).", "CCSD(T) in a quadruple-zeta basis, in PySCF, 3 runs (2 atoms): 72 to 90 s each on 8 vCPUs (AMD EPYC).", "ωB97X-D3(BJ) relaxations of a cation, with its vibrations, and its single points in four functionals and with spin–orbit coupling, in PySCF, 3 runs (1 to 2 atoms): 10 to 107 s each on 4 vCPUs (AMD EPYC).", "ωB97X-D3(BJ) relaxations of an anion, with its vibrations, and its single points in four functionals and with spin–orbit coupling, in PySCF, 3 runs (1 to 2 atoms): 16 to 111 s each on 4 vCPUs (AMD EPYC).", "CCSD(T) in a quadruple-zeta basis, in PySCF, 6 runs (1 atoms): 6 to 32 s each on 4 vCPUs (AMD EPYC)."]}